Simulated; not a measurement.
{"formula": "Sr2PdAg3Sb4", "space_group": "P-4m2", "property": "relaxed structure and formation energy", "method": {"name": "r²SCAN+rVV10", "program": "dft"}, "notes": ["A learned potential took the relaxation's first steps, and DFT finished it. No distortion of lower symmetry was looked for, except any that an order of spins or orbitals brings, so the crystal may be unstable against one.", "The values with spin–orbit coupling rest on a further run, with no atom moved. All the others leave it out.", "The hull is built from a list of measured and predicted phases of these elements, in the same method. Most of those were relaxed by a learned potential and then loosely by DFT, which in a few left the potential's cell as it was.", "In our tests the cohesive energies of 22 transition metals missed by 0.4 eV per atom on average, and a compound carries its elements' errors in proportion.", "The states at the Fermi level are averaged over about 0.1 eV.", "A label such as Ag1 counts that element's sites, in the structure's order.", "Our list of phases has no other structure of this formula, so none was compared."], "values": {"formation_energy_eV_per_atom": -0.532, "energy_above_hull_meV_per_atom": 96, "cohesive_energy_eV_per_atom": 3.43, "band_gap_eV": 0.0, "states_at_fermi_level_per_eV_per_atom": 0.33, "unenhanced_sommerfeld_coefficient_mJ_per_K2_per_mol_of_atoms": 0.79, "density_g_per_cm3": 7.24, "volume_Å3_per_atom": 25.07, "magnetic_order": "none", "formation_energy_with_spin_orbit_eV_per_atom": -0.53, "band_gap_with_spin_orbit_eV": 0.0, "states_at_fermi_level_with_spin_orbit_per_eV_per_atom": 0.33, "dimensions_of_bonding": 3, "is_polar": false, "nearest_neighbours_Å": {"Ag–Sb": 2.67, "Pd–Sb": 2.75, "Sr–Sb": 3.51}, "neighbours": {"Sr": "8 Sb (4 at 3.51 and 4 at 3.88 Å), 2 Pd at 3.56 Å and 6 Ag (2 at 3.56 and 4 at 3.59 Å) [1 more Sb at 4.17 Å]", "Pd": "4 Sb at 2.75 Å, 4 Ag at 3.29 Å and 4 Sr at 3.56 Å", "Ag1": "4 Sb at 2.75 Å, 4 Pd at 3.29 Å and 4 Sr at 3.56 Å", "Ag2": "5 Sb (1 at 2.67 and 4 at 2.86 Å) and 4 Sr at 3.59 Å", "Sb1 and Sb2": "4 Ag at 2.86 Å, 4 Sb at 3.29 Å and 4 Sr at 3.88 Å [distorted cuboctahedron]", "Sb3": "3 Ag (1 at 2.67 and 2 at 2.75 Å), 2 Pd at 2.75 Å and 4 Sr at 3.51 Å [1 more Sr at 4.17 Å]"}, "lowest_mixture_of_other_formulas": [{"formula": "SrAgSb", "space_group": "P6_3/mmc", "share_of_atoms": 0.6, "formation_energy_eV_per_atom": -0.87, "structure_is_by_analogy": true}, {"formula": "PdSb2", "space_group": "Pa-3", "share_of_atoms": 0.3, "formation_energy_eV_per_atom": -0.353, "structure_is_from": "the Materials Project"}, {"formula": "Ag", "share_of_atoms": 0.1}], "energy_above_that_mixture_meV_per_atom": 96}, "structure": {"cell": {"a": 4.646, "c": 11.611}, "sites": [["Sr", "2g", 0, 0.5, 0.2325], ["Pd", "1a", 0, 0, 0], ["Ag", "1b", 0.5, 0.5, 0], ["Ag", "2g", 0, 0.5, 0.6431], ["Sb", "1c", 0.5, 0.5, 0.5], ["Sb", "1d", 0, 0, 0.5], ["Sb", "2g", 0, 0.5, 0.8732]], "relaxed_in": "r²SCAN+rVV10", "before_relaxation": {"source": "a calculated one from the Alexandria database", "space_group": "P-4m2", "cell": {"a": 4.735, "c": 11.621}, "sites": [["Sr", "2g", 0, 0.5, 0.2309], ["Pd", "1a", 0, 0, 0], ["Ag", "1b", 0.5, 0.5, 0], ["Ag", "2g", 0, 0.5, 0.6421], ["Sb", "1c", 0.5, 0.5, 0.5], ["Sb", "1d", 0, 0, 0.5], ["Sb", "2g", 0, 0.5, 0.8746]]}}, "notes_on_the_results": {"notes": ["The formation energy is relative to fcc Sr (ferromagnetic in r²SCAN+rVV10, unlike the real metal; the moments lower that metal by about 8 meV per Sr atom), fcc Pd (ferromagnetic in r²SCAN+rVV10, unlike the real metal; the moments lower that metal by about 10 meV per Pd atom), fcc Ag and rhombohedral Sb.", "No lower state came from starting with parallel spins."], "on_the_method": {"known_error": "On compounds with a large volume per atom in our tests, it missed measured formation enthalpies by 0.06 eV per atom and volumes by 1.7% on average. Its competing phases and elements may have used any of our builds. Put on one zero, their energies agreed within 0.13 meV per atom in nine of ten, but about one magnetic run in fifty ended in another state."}}, "run_times": {"relaxation_and_ground_state": ["The learned potential PET-MAD, first guess at the structure, which DFT may not use (10 atoms): 10 s on 4 vCPUs (AMD EPYC).", "r²SCAN+rVV10 single point, 5 runs (10 atoms): from 14 s (128 k-points, light settings) to 35 s (384 k-points) on 4 vCPUs (Intel Xeon), summing to 2.0 min.", "r²SCAN+rVV10 relaxation, 2 runs (10 atoms, 5 steps): 18 s (144 k-points) and 31 s (384 k-points) on 16 vCPUs (Intel Xeon).", "r²SCAN+rVV10 single point with band energies (10 atoms, 196 k-points, bands at 101 k-points): 31 s on 16 vCPUs (Intel Xeon).", "r²SCAN+rVV10 single point with density of states (10 atoms, 147 k-points, 1,176-point k-mesh for the density of states): 25 s on 16 vCPUs (Intel Xeon).", "r²SCAN+rVV10+SOC single point with density of states (10 atoms, 147 k-points, 1,176-point k-mesh for the density of states): 1.9 min on 16 vCPUs (Intel Xeon).", "Together these used 66 vCPU-minutes."]}}